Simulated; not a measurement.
{"formula": "Rb3AsBr6", "space_group": "P2_1/c", "property": "relaxed structure and formation energy", "method": {"name": "r²SCAN+rVV10", "program": "dft"}, "notes": ["A learned potential took the relaxation's first steps, and DFT finished it. No distortion of lower symmetry was looked for, except any that an order of spins or orbitals brings, so the crystal may be unstable against one.", "The hull is built from a list of measured and predicted phases of these elements, in the same method. Most of those were relaxed by a learned potential and then loosely by DFT, which in a few left the potential's cell as it was.", "A label such as Rb1 counts that element's sites, in the structure's order.", "The formation energy is relative to bcc Rb, grey As and solid Br₂.", "The gap of a halide in r²SCAN+rVV10 is typically 25 to 35% too narrow, by our tests."], "caution": "Some of these results are doubtful; see the notes after them.", "values": {"formation_energy_eV_per_atom": -1.38, "energy_above_hull_meV_per_atom": 43, "cohesive_energy_eV_per_atom": 2.82, "band_gap_eV": 3.32, "gap_is_direct": false, "least_direct_gap_eV": 3.38, "density_g_per_cm3": 3.73, "volume_Å3_per_atom": 36.1, "magnetic_order": "none", "dimensions_of_bonding": 3, "is_polar": false, "nearest_neighbours_Å": {"As–Br": 2.65, "Rb–Br": 3.27}, "neighbours": {"Rb1": "6 Br (2 at 3.27, 2 at 3.32 and 2 at 3.33 Å) [RbBr₆ octahedron, angles 85 to 95°]", "Rb2": "8 Br at 3.38 to 3.93 Å [1 more Br at 4.52 Å]", "As": "6 Br (2 at 2.65, 2 at 2.66 and 2 at 2.67 Å) [AsBr₆ octahedron]", "Br1": "1 As at 2.65 Å and 3 Rb (1 at 3.27, 1 at 3.38 and 1 at 3.40 Å)", "Br2": "1 As at 2.66 Å and 4 Rb at 3.32 to 3.93 Å", "Br3": "1 As at 2.67 Å and 4 Rb at 3.33 to 3.89 Å"}, "lowest_mixture_of_other_formulas": [{"formula": "Rb3As2Br9", "space_group": "P6_3/mmc", "share_of_atoms": 0.7, "formation_energy_eV_per_atom": -1.183, "structure_is_from": "Alexandria"}, {"formula": "RbBr", "space_group": "Pm-3m", "share_of_atoms": 0.3, "formation_energy_eV_per_atom": -1.985, "structure_is_from": "the Materials Project"}], "energy_above_that_mixture_meV_per_atom": 43}, "structure": {"cell": {"a": 7.607, "b": 8.425, "c": 13.651, "beta": 124.4}, "sites": [["Rb", "2a", 0, 0, 0], ["Rb", "4e", 0.2916, 0.0902, 0.7544], ["As", "2d", 0.5, 0, 0.5], ["Br", "4e", 0.165, 0.0336, 0.2784], ["Br", "4e", 0.2572, 0.6589, 0.0499], ["Br", "4e", 0.4083, 0.2245, 0.0584]], "relaxed_in": "r²SCAN+rVV10", "before_relaxation": {"source": "a calculated one from the Alexandria database", "space_group": "P2_1/c", "cell": {"a": 8.031, "b": 8.468, "c": 13.986, "beta": 124.3}, "sites": [["Rb", "2a", 0, 0, 0], ["Rb", "4e", 0.2789, 0.0762, 0.7528], ["As", "2d", 0.5, 0, 0.5], ["Br", "4e", 0.1729, 0.0351, 0.2832], ["Br", "4e", 0.2821, 0.6701, 0.0539], ["Br", "4e", 0.4014, 0.2325, 0.0615]]}}, "notes_on_the_results": {"notes": ["The RbBr in the mixture lies 3 meV per atom below its usual form, which is in space group Fm-3m (COD 9009737).", "Learned potentials relaxed some other structures of this formula and put them higher, and DFT didn't calculate them, so one may still be lower.", "No moments survive from a start with parallel spins.", "The band gap is indirect, from the zone-boundary point k = (0, 0.5, 0.5) to the zone-boundary point k = (0.5, 0, −1). The least direct gap lies at the zone-boundary point k = (0.5, 0, −1). Here k is in the reciprocal axes of the conventional cell."], "on_the_method": {"known_error": "On compounds with a large volume per atom in our tests, it missed measured formation enthalpies by 0.06 eV per atom and volumes by 1.7% on average. Its competing phases and elements may have used any of our builds. Put on one zero, their energies agreed within 0.13 meV per atom in nine of ten, but about one magnetic run in fifty ended in another state."}}, "run_times": {"relaxation_and_ground_state": ["The learned potential PET-MAD, first guess at the structure, which DFT may not use (20 atoms): 9 s on 4 vCPUs (AMD EPYC).", "r²SCAN+rVV10 single point (20 atoms, 18 k-points, spin-polarised): 19 s on 16 vCPUs (Intel Xeon).", "r²SCAN+rVV10 relaxation, 2 runs (20 atoms): 11 s (18 k-points, 6 steps) and 17 s (60 k-points, 2 steps) on 16 vCPUs (Intel Xeon).", "r²SCAN+rVV10 single point with band energies, 2 runs (20 atoms, 18 k-points): 16 s (bands at 57 k-points) and 20 s (bands at 31 k-points) on 16 vCPUs (Intel Xeon).", "Together these used 23 vCPU-minutes."]}}